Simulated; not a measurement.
{"formula": "Ca3Al3N5", "space_group": "P-1", "property": "effective masses", "method": {"name": "r²SCAN without spin–orbit coupling or phonons, as the bare bands' conductivity masses, averaged over each edge's carriers at 300 K", "program": "The DFT code and BoltzTraP2 26.3.1", "known_error": "In our tests against HSE06 with spin–orbit coupling, r²SCAN's mean masses were 8% off for the electrons of 12 semiconductors and 13% off for the holes of nine, which were mostly too light."}, "notes": ["A carrier's mass is the harmonic mean over directions.", "The distance to the next band is the least at one k-point, among the states within 0.1 eV of the edge.", "Coordinates of k are in the reciprocal axes of the conventional cell.", "The remaining notes are on the crystal's structure and ground state.", "The gap in r²SCAN is typically 20 to 30% too narrow, by our tests."], "structure": {"cell": {"a": 5.626, "b": 6.91, "c": 8.286, "alpha": 108.28, "beta": 104.55, "gamma": 95.87}, "sites": [["Ca", "2i", 0.163, 0.1416, 0.2009], ["Ca", "2i", 0.1664, 0.3619, 0.8833], ["Ca", "2i", 0.3107, 0.9234, 0.6066], ["Al", "2i", 0.2057, 0.4532, 0.571], ["Al", "2i", 0.3746, 0.6231, 0.2898], ["Al", "2i", 0.4062, 0.8143, 0.9693], ["N", "2i", 0.113, 0.563, 0.3859], ["N", "2i", 0.2472, 0.7237, 0.1097], ["N", "2i", 0.2628, 0.022, 0.8978], ["N", "2i", 0.3365, 0.2094, 0.517], ["N", "2i", 0.4646, 0.6037, 0.7852]], "relaxed_in": "r²SCAN", "starting_structure": "a calculated one from the Materials Project"}, "values": {"electron_mass_mₑ": 0.4, "electron_masses_by_direction_mₑ": {"at 18° from [111]": 0.35, "at 16° from [1−10]": 0.38, "at 5° from [11−1]": 0.49}, "electron_density_of_states_mass_mₑ": 0.39, "effective_density_of_conduction_states_at_300_K_per_cm3": 6.1e+18, "conduction_bottom_at": "Γ", "distance_to_the_next_conduction_band_eV": 0.76, "hole_mass_mₑ": 2.5, "hole_masses_by_direction_mₑ": {"at 6° from [1−10]": 1.3, "at 13° from c": 3.6, "at 19° from [111]": 7.2}, "hole_density_of_states_mass_mₑ": 4.1, "effective_density_of_valence_states_at_300_K_per_cm3": 2.1e+20, "valence_top_at": "near k = (0.46, 0.38, −0.58)", "distance_to_the_next_valence_band_eV": 0.16}, "ground_state": {"method": "r²SCAN", "program": "dft", "energy_above_hull_meV_per_atom": 0, "magnetic_order": "none"}, "run_times": {"this_property": ["r²SCAN single point with band energies, 5 runs (22 atoms, 36 k-points): from 11 s (bands at 266 k-points) to 26 s (bands at 320 k-points) on 16 vCPUs, summing to 87 s.", "r²SCAN single point with band energies (22 atoms, 36 k-points, bands at 1 k-point): 13 s on 4 vCPUs (AMD EPYC).", "BoltzTraP2, band interpolation and Boltzmann transport (22 atoms, 6 bands, 623 irreducible k-points): 7 s on 4 vCPUs (AMD EPYC).", "Together these used 25 vCPU-minutes."]}}